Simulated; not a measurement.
{"formula": "VCoSi", "space_group": "F-43m", "property": "relaxed structure and formation energy", "method": {"name": "r²SCAN", "program": "dft", "known_error": "On alloys and other crystals with few anions or none in our tests, it missed measured formation enthalpies by 0.05 eV per atom and volumes by 1.5% on average. Its competing phases and elements may have used any of our builds. Put on one zero, their energies agreed within 0.13 meV per atom in nine of ten, but about one magnetic run in fifty ended in another state."}, "notes": ["A learned potential took the relaxation's first steps, and DFT finished it. No distortion of lower symmetry was looked for, except any that an order of spins or orbitals brings, so the crystal may be unstable against one.", "In our tests the cohesive energies of 22 transition metals missed by 0.4 eV per atom on average, and a compound carries its elements' errors in proportion.", "The formation energy is relative to bcc V, ferromagnetic fcc Co (lower in r²SCAN than its usual form) and diamond Si.", "r²SCAN puts the magnetic metals Cr, Fe and Co too low in energy beside many of their compounds, so one that has been made can seem unstable, most of all where that element is among its competing phases. In our tests, the formation energies of CoSb, Co₂P, Zr₂Co, HfCo₂, FeGe, FeSi and Cr₃Si lay about 0.1 to 0.2 eV per atom above measured ones, but those of Pt's alloys with Cr or Fe (CrPt₃, FePt, FePt₃ and Fe₃Pt) lay about as far below.", "In an intermetallic compound, boride, carbide or silicide of a transition metal, the gap in r²SCAN can be too wide as well as too narrow."], "values": {"formation_energy_eV_per_atom": -0.531, "energy_above_hull_meV_per_atom": 20, "cohesive_energy_eV_per_atom": 5.22, "band_gap_eV": 0.81, "gap_is_direct": false, "least_direct_gap_eV": 1.38, "density_g_per_cm3": 5.88, "volume_Å3_per_atom": 12.98, "magnetic_order": "none", "dimensions_of_bonding": 3, "is_polar": false, "nearest_neighbours_Å": {"Co–Si": 2.33, "V–Co": 2.33}, "neighbours": {"V": "4 Co at 2.33 Å and 6 Si at 2.69 Å", "Co": "4 Si at 2.33 Å and 4 V at 2.33 Å", "Si": "4 Co at 2.33 Å and 6 V at 2.69 Å"}, "shortest_distances_of_other_pairs_Å": {"V–V": 3.8, "Co–Co": 3.8, "Si–Si": 3.8}, "lowest_mixture_of_other_formulas": [{"formula": "Co2VSi", "space_group": "Fm-3m", "share_of_atoms": 0.5, "formation_energy_eV_per_atom": -0.465, "structure_is_from": "the Materials Project"}, {"formula": "V5Si3", "space_group": "I4/mcm", "share_of_atoms": 0.333, "formation_energy_eV_per_atom": -0.622, "structure_is_from": "the Materials Project"}, {"formula": "CoSi", "space_group": "P2_13", "share_of_atoms": 0.167, "formation_energy_eV_per_atom": -0.479, "structure_is_from": "the Materials Project"}], "energy_above_that_mixture_meV_per_atom": -12}, "measured": ["Measured on VCoSi (Pnma): volume 12.23 Å³/atom (293 K, diffraction)."], "structure": {"cell": {"a": 5.381}, "sites": [["V", "4a", 0, 0, 0], ["Co", "4c", 0.25, 0.25, 0.25], ["Si", "4b", 0.5, 0.5, 0.5]], "relaxed_in": "r²SCAN", "before_relaxation": {"source": "a calculated one from the Open Quantum Materials Database", "space_group": "F-43m", "cell": {"a": 5.4}, "sites": [["V", "4a", 0, 0, 0], ["Co", "4c", 0.25, 0.25, 0.25], ["Si", "4b", 0.5, 0.5, 0.5]]}}, "notes_on_the_results": {"notes": ["The hull is built from a list of measured and predicted phases of these elements, in the same method. Most of those were relaxed by a learned potential and then loosely by DFT, which in a few left the potential's cell as it was. Where a further search of such a phase's structure and magnetic order ended lower and lowers the hull, that result counts.", "The crystal lies 20 meV per atom above another structure of this formula, a measured one (COD 8102916) in space group Pnma. That structure has a formation energy of −0.551 eV per atom and 11.9 Å³ per atom, and is listed with 12 atoms in its primitive cell.", "No moments survive from a start with parallel spins.", "The band gap is indirect, from W to X. The least direct gap lies at X."]}, "run_times": {"relaxation_and_ground_state": ["The learned potential PET-OMat, first guess at the structure, which DFT may not use (3 atoms): 8 s on 4 vCPUs (AMD EPYC).", "r²SCAN single point, 2 runs (3 atoms): 5 s (1,024 k-points) and 6 s (6×6×6 k-mesh, spin-polarised) on 4 vCPUs (AMD EPYC).", "r²SCAN relaxation (3 atoms, 432 k-points, 5 steps): 7 s on 4 vCPUs (AMD EPYC).", "r²SCAN single point with band energies, 3 runs (3 atoms, 8×8×8 k-mesh): from 4 s (bands at 16 k-points) to 5 s (bands at 10 k-points) on 4 vCPUs (AMD EPYC), summing to 14 s.", "Together these used 2.7 vCPU-minutes."]}}